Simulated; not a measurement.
{"formula": "Pb2TiGeO6", "space_group": "P4mm", "property": "band gap", "method": {"name": "HSE06, without phonons or spin–orbit coupling, but for the values that name the coupling", "program": "dft", "known_error": "In our tests on 25 oxides of early transition metals to which it gave 2 to 4 eV, HSE06 missed the measured gap, mostly an edge of absorption, by 0.4 eV on average, and was usually too wide."}, "notes": ["The change that spin–orbit coupling makes to the gap is from HSE06 made self-consistent with it."], "structure": {"cell": {"a": 5.272, "c": 4.706}, "sites": [["Pb", "2c", 0.5, 0, 0], ["Ti", "1a", 0, 0, 0.4629], ["Ge", "1b", 0.5, 0.5, 0.4626], ["O", "1a", 0, 0, 0.832], ["O", "1b", 0.5, 0.5, 0.8334], ["O", "4d", 0.2556, 0.2556, 0.3534]], "relaxed_in": "r²SCAN", "starting_structure": "a calculated one from the Alexandria database"}, "values": {"band_gap_eV": 3.1, "gap_type": "direct", "valence_top_at": "M", "conduction_bottom_at": "M", "least_direct_gap_eV": 3.1, "band_gap_with_spin_orbit_eV": 2.94, "least_direct_gap_with_spin_orbit_eV": 2.94}, "ground_state": {"method": "r²SCAN", "program": "dft", "energy_above_hull_meV_per_atom": 51, "band_gap_eV": 2.28, "band_gap_with_spin_orbit_eV": 2.21, "magnetic_order": "none"}, "run_times": {"this_property": ["HSE06 single point with band energies, 2 runs (10 atoms): 7 s (36 k-points, bands at 1 k-point) and 15 s (5×5×5 k-mesh, bands at 4 k-points) on 16 vCPUs (Intel Xeon).", "HSE06+SOC single point with band energies (10 atoms, 36 k-points, bands at 1 k-point): 24 s on 16 vCPUs (AMD EPYC).", "Together these used 12 vCPU-minutes."]}}